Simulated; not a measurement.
{"property": "formation energy and charge levels of a defect in a 2D semiconductor or insulator", "host": "monolayer WSe₂ (2H) under 2% biaxial compression", "formula": "WSe2", "defect": "an interstitial of H inside the layer", "symbol": "H_i", "series": ["Interstitials in monolayer WSe₂ under 2% biaxial compression, with what is put in changing", "H_i in monolayer WSe₂, with the biaxial strain changing"], "method": "Plane-wave PAW DFT in our DFT code, on a free-standing monolayer that repeats only in its plane, with no symmetry and no vibrations. r²SCAN+rVV10 made 62 rough relaxations in a cell of 48 sites at one k-point, from different sites, remade bonds, random moves and net spins, and from the lowest neutral shapes among 120 relaxations in a learned potential. The search had no starts from the learned potential PET-MAD. In 3,051 other cases its starts gave a neutral form over 0.1 eV (4% of a typical gap) below the other first starts' in 1.0%, and such a form of another defect in 2.4%. That test covered only neutral states. r²SCAN+rVV10 relaxed the lowest few at each charge in the main cell of 108 sites at Γ, and HSE06, which has no dispersion here, relaxed the lowest few of those, and each charge's shape at the next. r²SCAN+rVV10 also tried HSE06's lowest. rev-vdW-DF2 relaxed only r²SCAN+rVV10's lowest, or failing that HSE06's. Each of these three functionals has its own lattice, which is strained and held. Forces were brought under 0.025 eV/Å. The charges from −2 to +2 were tried. The screened hybrid is a single point on HSE06's structure. It is r²SCAN with a share of exact exchange that follows the sheet's calculated screening, from 7% at short range to 100% at long range. Spin–orbit coupling is only in the values that name it, which are single points with any moment along the normal. Each listed charge's lowest state in the main cell was tested by our DFT code's search for lower electronic states. A charged cell is corrected to a lone defect by our own form of the dielectric-slab correction (after Komsa and others, Phys. Rev. X 4, 031044), with r²SCAN+rVV10's static polarisabilities and the far atoms' potentials. VASP 6.6.1 repeated r²SCAN+rVV10's structures as single points.", "lab_check_and_known_error": "This kind missed its lab check for levels, sites and ionisation energies, and passed it for the type of doping. The levels were measured by tunnelling in Mo and W dichalcogenides on substrates, while these sheets are free, and are themselves uncertain by 0.1 to 0.35 eV. With spin–orbit shifts added, HSE06's one-electron levels missed 21 measured depths by 0.30 eV on average (14% of the gap, against a mark of 10%), mostly by being shallower, and ordered 87% of clearly different pairs rightly. Its charge transition levels missed 12 by 0.29 eV (15%), the screened hybrid's by 0.27 (14%), and both ordered only 55% rightly. HSE06 had the measured type of doping in 24 of 26 cases, and the site, shape or spin in 10 of 14, some of them measured on thicker crystals, and two hosts' ionisation energies missed by 3% on average. Before doubtful measurements were set aside those were 25 of 29, 10 of 15 and, for three hosts, 6%. No formation energy was checked against a measurement. In r²SCAN+rVV10, and mostly in Mo and W dichalcogenides, a cell about twice as large moved formation energies and levels by 0.02 eV on average (under 1% of the mean energy or gap), though a shallow carrier's can move by 0.2. In that functional VASP repeated 49 formation energies to 0.02 eV on average (0.7% of their mean size), and 99 levels to under 0.01 eV (0.3% of the gap). In 59 cases from across this kind, a search with three times the starts found an HSE06 state that was over 0.1 eV lower (4% of a typical gap) at 10 of 195 charges, by up to 0.85 eV, though at none in a Mo or W dichalcogenide.", "definitions": "A defect counts as named while its guests stay near their sites and no other atom leaves its own by most of a bond. Other defects of the same atoms, such as swaps, weren't searched in full. Charge transition levels are thermodynamic, between the lowest shapes and spins found at each charge, and include the weakly screened energy of charging a sheet in vacuum. Of the band gaps, only the screened hybrid's and G₀W₀'s have that energy too, so a level just beyond another method's edge (a negative depth) can be inside a free sheet's gap. The screened hybrid's depths can be a few tenths of an eV too large, as its gap is mostly wider than G₀W₀'s and lacks spin–orbit coupling. A substrate or a dielectric would narrow the gap, and make donors and acceptors shallower. A carrier spreads over the cell if its mean weight on the outer half of the atoms is over 60% of that on all. A charge that is only such a carrier isn't counted, and a method that doesn't hold a charge has no value for its levels. A defect that is positive at mid-gap acts as a donor, and one that is negative as an acceptor, while a neutral one may still be a deep trap. There two charges are given where a level lies within 0.1 eV, and a neutral defect's spread carrier counts as given up. The screening length is 2π times the in-plane polarisability. One-electron levels are Kohn–Sham eigenvalues above that method's valence band, aligned by the far atoms with no charge correction. They're among the ten bands on either side of the last filled one, less those that spread over the cell. Without spin or spin–orbit coupling each holds two electrons. HSE06's solid reservoirs have r²SCAN+rVV10's cells, which are scaled to its own minimum unless they hold layers, chains or molecules. In a limit that is rich in one of the host's elements, the monolayer sets the other's, and no further compound is considered. A method in which the monolayer is unstable against its elements has no such limits. Heights count from the bent sheet, and nearest atoms are in Å from the defect's middle, with z along the normal. Moments are Hirshfeld's. A small v is a vacancy.", "notes": ["At the charge +2, r²SCAN+rVV10 didn't hold a further hole at the defect.", "In r²SCAN+rVV10 the level to the charge -2 lies well inside the conduction band, and isn't listed."], "host_values": {"lattice_constants_Å": {"HSE06": [3.221], "r²SCAN+rVV10": [3.233], "rev-vdW-DF2": [3.238]}, "bonds_in_HSE06_Å": {"W–Se": [2.51]}, "band_gap_eV": {"HSE06": 2.15, "screened hybrid": 2.67, "r²SCAN+rVV10": 1.77, "rev-vdW-DF2": 1.55, "r²SCAN+rVV10 with spin–orbit coupling": 1.42}, "valence_band_from_the_vacuum_eV": {"HSE06": -5.4, "screened hybrid": -5.7, "r²SCAN+rVV10": -5.26, "rev-vdW-DF2": -5.24, "r²SCAN+rVV10 with spin–orbit coupling": -5.03}, "static_screening_length_in_r²SCAN+rVV10_Å": 43.5, "formation_energy_eV_per_formula_unit": {"HSE06": -1.9, "r²SCAN+rVV10": -1.58, "rev-vdW-DF2": -1.44}}, "formation_energy_when_neutral_eV": {"from H₂ gas": {"HSE06": 1.56, "r²SCAN+rVV10": 1.46, "rev-vdW-DF2": 1.38, "r²SCAN+rVV10 in VASP": 1.46}}, "energy_released_as_the_free_neutral_atom_joins_the_sheet_eV": {"HSE06": 0.7, "r²SCAN+rVV10": 0.87, "rev-vdW-DF2": 1.05}, "charge_with_the_Fermi_level_at_mid_gap": {"HSE06": "+1", "screened hybrid": "+1", "r²SCAN+rVV10": "+1", "rev-vdW-DF2": "+1"}, "charges_stable_within_the_gap": {"HSE06": [1, 0], "screened hybrid": [1, 0, -1]}, "charge_transition_levels": [{"transition": "(+1/0)", "from_the_vacuum_eV": {"HSE06": -4.03, "screened hybrid": -4.08, "r²SCAN+rVV10": -4.12, "rev-vdW-DF2": -4.24, "r²SCAN+rVV10 with spin–orbit coupling": -4.13, "r²SCAN+rVV10 in VASP": -4.12}, "above_the_valence_band_eV": {"HSE06": 1.37, "screened hybrid": 1.62, "r²SCAN+rVV10": 1.15, "rev-vdW-DF2": 1.0, "r²SCAN+rVV10 with spin–orbit coupling": 0.9}, "below_the_conduction_band_eV": {"HSE06": 0.78, "screened hybrid": 1.04, "r²SCAN+rVV10": 0.62, "rev-vdW-DF2": 0.55, "r²SCAN+rVV10 with spin–orbit coupling": 0.52}}, {"transition": "(0/-1)", "from_the_vacuum_eV": {"HSE06": -3.22, "screened hybrid": -3.3, "r²SCAN+rVV10": -3.38, "rev-vdW-DF2": -3.58, "r²SCAN+rVV10 with spin–orbit coupling": -3.39, "r²SCAN+rVV10 in VASP": -3.38}, "above_the_valence_band_eV": {"HSE06": 2.18, "screened hybrid": 2.4, "r²SCAN+rVV10": 1.89, "rev-vdW-DF2": 1.66, "r²SCAN+rVV10 with spin–orbit coupling": 1.64}, "below_the_conduction_band_eV": {"HSE06": -0.03, "screened hybrid": 0.26, "r²SCAN+rVV10": -0.12, "rev-vdW-DF2": -0.11, "r²SCAN+rVV10 with spin–orbit coupling": -0.22}}], "agreement_of_the_methods": "HSE06, r²SCAN+rVV10 and rev-vdW-DF2 agree on the sign of the formation energy from the elements, and span 0.18 eV, or 12% of the largest. HSE06, screened hybrid, r²SCAN+rVV10 and rev-vdW-DF2 agree on its charge at mid-gap. From the vacuum, the 4 functionals' (+1/0) levels span 0.21 eV, or 10% of HSE06's gap. From the vacuum, the 4 functionals' (0/-1) levels span 0.36 eV, or 17% of HSE06's gap.", "states": [{"charge": 1, "method": "HSE06", "net_spin_μB": 0, "structure": "One H lies in the sheet's middle plane, in a hollow, with 3 W at 1.89 Å.", "Bader_charges_e": ["H -0.39"], "one_electron_levels_in_the_gap_eV": {"HSE06": ["2.01 (×2): empty, 49% on W, 47% on Se"], "r²SCAN+rVV10 with spin–orbit coupling": ["1.32 (×4): empty"]}, "charge_correction_eV": 0.77, "nearest_atoms": ["H 0.00 0.00 0.00", "W -1.63 -0.94 0.00", "W 1.63 -0.94 0.00", "W 0.00 1.89 0.00", "Se -1.63 0.94 1.70", "Se 0.00 -1.89 1.70", "Se 1.63 0.94 1.70", "Se -1.63 0.94 -1.70", "Se 0.00 -1.89 -1.70", "Se 1.63 0.94 -1.70", "W -3.23 1.87 0.00", "W 0.00 -3.74 0.00", "W 3.23 1.87 0.00"]}, {"charge": 0, "method": "HSE06", "net_spin_μB": 1, "structure": "One H lies in the sheet's middle plane, bridging two atoms, with 3 W at 1.85 (×2) and 2.14 Å.", "largest_moments_μB": ["W 0.57", "W 0.06", "W 0.06"], "Bader_charges_e": ["H -0.34"], "one_electron_levels_in_the_gap_eV": {"HSE06": ["1.15: up, filled, 56% on W, 37% on Se, 7% on H"], "r²SCAN+rVV10 with spin–orbit coupling": ["1.02: filled"]}, "nearest_atoms": ["H 0.00 0.00 0.00", "W 0.01 1.85 0.00", "W -1.60 -0.93 0.00", "W 1.86 -1.07 0.00", "Se 1.68 0.87 1.67", "Se 1.68 0.87 -1.67", "Se -1.60 0.92 1.71", "Se -1.60 0.92 -1.71", "Se 0.09 -1.89 1.67", "Se 0.09 -1.89 -1.67", "W -3.19 1.84 0.00", "W 0.08 -3.76 0.00", "W 3.30 1.81 0.00"]}, {"charge": -1, "method": "HSE06", "net_spin_μB": 0, "structure": "One H lies in the sheet's middle plane, bridging two atoms, with 3 W at 1.83 (×2) and 2.29 Å. Of the host's atoms, these have drawn together: W–W from 3.22 to 2.85 Å (×2).", "Bader_charges_e": ["H -0.32"], "one_electron_levels_in_the_gap_eV": {"HSE06": ["1.33: filled, 55% on W, 41% on Se"], "r²SCAN+rVV10 with spin–orbit coupling": ["1.00 (×2): filled"]}, "charge_correction_eV": 0.8, "nearest_atoms": ["H 0.00 0.00 0.00", "W -1.57 -0.94 0.00", "W 0.02 1.83 0.00", "W 1.99 -1.15 0.00", "Se 0.14 -1.88 1.65", "Se 0.14 -1.88 -1.65", "Se 1.70 0.82 1.65", "Se 1.70 0.82 -1.65", "Se -1.58 0.91 1.72", "Se -1.58 0.91 -1.72", "W -3.16 1.83 0.00", "W 0.12 -3.77 0.00", "W 3.32 1.78 0.00"], "next_states_found": [{"higher_by_eV": {"HSE06": 0.05}, "net_spin_μB": 2, "structure": "One H lies in the sheet's middle plane, bridging two atoms, with 3 W at 1.81, 2.08 and 2.11 Å."}, {"higher_by_eV": {"HSE06": 0.11}, "net_spin_μB": 0, "structure": "One H lies in the sheet's middle plane, with 3 W at 1.73, 2.15 and 2.17 Å. Its moments are opposed (a broken-symmetry state), so this isn't a true gap between multiplets."}]}], "run_times": ["r²SCAN+rVV10 single point in our DFT code (48 atoms): 22 s on 4 vCPUs (AMD EPYC).", "r²SCAN+rVV10 rough relaxations of the search, up to eight in turn, in our DFT code, 14 runs (49 atoms): 31 to 2,298 s each on 4 vCPUs (AMD EPYC 9755).", "relaxations with a learned potential, and not DFT (49 atoms): 3 s on one shared H100.", "r²SCAN+rVV10 single point in our DFT code, 5 runs (108 to 109 atoms): 49 to 184 s each on 16 vCPUs (AMD EPYC, AMD EPYC 9755, Intel Xeon 6975P-C).", "r²SCAN+rVV10 relaxation in our DFT code, 9 runs (109 atoms): 126 to 599 s each on 16 vCPUs (AMD EPYC 9755, Intel Xeon 6975P-C).", "HSE06 single point in our DFT code (108 atoms): 577 s on 16 vCPUs (AMD EPYC 9755).", "HSE06 relaxation in our DFT code, 11 runs (109 atoms): 14 to 33 s each on one H100.", "HSE06 search for a lower electronic state in our DFT code, 4 runs (109 atoms): 51 to 80 s each on one H100.", "r²SCAN+rVV10 search for a lower electronic state in our DFT code, 4 runs (109 atoms): 478 to 809 s each on 16 vCPUs (AMD EPYC 9755, Intel Xeon 6975P-C).", "screened hybrid single point in our DFT code (108 atoms): 33 s on one H100.", "screened hybrid single point with a search for a lower electronic state in our DFT code, 3 runs (109 atoms): 55 to 128 s each on one H100.", "rev-vdW-DF2 single point in our DFT code (108 atoms): 48 s on 16 vCPUs (Intel Xeon).", "rev-vdW-DF2 relaxation with a search for a lower electronic state in our DFT code, 3 runs (109 atoms): 109 to 601 s each on 16 vCPUs (AMD EPYC 9755).", "r²SCAN+rVV10 spin–orbit single point in our DFT code (108 atoms): 20 s on one H100.", "r²SCAN+rVV10 spin–orbit single point with a search for a lower electronic state in our DFT code, 3 runs (109 atoms): 24 to 52 s each on one H100."]}